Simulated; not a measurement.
{"formula": "Ti6VSn", "space_group": "Amm2", "property": "relaxed structure and formation energy", "method": {"name": "r²SCAN", "program": "dft", "known_error": "On magnetic metals in our tests, it missed measured formation enthalpies by 0.08 eV per atom and volumes by 2% on average. Its competing phases and elements may have used any of our builds. Put on one zero, their energies agreed within 0.13 meV per atom in nine of ten, but about one magnetic run in fifty ended in another state."}, "notes": ["A learned potential took the relaxation's first steps, and DFT finished it. No distortion of lower symmetry was looked for, except any that an order of spins or orbitals brings, so the crystal may be unstable against one.", "The values with spin–orbit coupling rest on a further run, with no atom moved and the spins started along c. All the others leave it out.", "The hull is built from a list of measured and predicted phases of these elements, in the same method. Most of those were relaxed by a learned potential and then loosely by DFT, which in a few left the potential's cell as it was.", "In our tests the cohesive energies of 22 transition metals missed by 0.4 eV per atom on average, and a compound carries its elements' errors in proportion.", "The states at the Fermi level are averaged over about 0.1 eV.", "A label such as Ti1 counts that element's sites, in the structure's order.", "The formation energy is relative to ω-Ti (lower in r²SCAN than its usual form), bcc V and grey Sn.", "Our list of phases has no other structure of this formula, so none was compared.", "r²SCAN puts grey tin, the reference for Sn, about 0.1 eV per atom too far below white tin, the metal (against the real difference in Mehl et al., arXiv:2010.07168). So a metal's formation energy can be about 0.1 eV too high for each Sn atom, as our fit to measured intermetallics also finds, with a wide scatter. That changes its energy above the hull only where elemental Sn is a competing phase.", "r²SCAN can give a metal moments that are too large, or that the real one lacks, and can choose the wrong order."], "caution": "Some of these results are doubtful; see the notes after them.", "values": {"formation_energy_eV_per_atom": -0.108, "energy_above_hull_meV_per_atom": 67, "cohesive_energy_eV_per_atom": 4.61, "band_gap_eV": 0.0, "states_at_fermi_level_per_eV_per_atom": 0.89, "unenhanced_sommerfeld_coefficient_mJ_per_K2_per_mol_of_atoms": 2.09, "density_g_per_cm3": 5.38, "volume_Å3_per_atom": 17.62, "magnetic_order": "ferrimagnetic", "kind_of_order_is_decided_in_this_method": false, "net_moment_μB_per_formula_unit": 1.18, "formation_energy_with_spin_orbit_eV_per_atom": -0.108, "band_gap_with_spin_orbit_eV": 0.0, "states_at_fermi_level_with_spin_orbit_per_eV_per_atom": 0.9, "dimensions_of_bonding": 3, "is_polar": true, "nearest_neighbours_Å": {"Ti–Ti": 2.75, "Ti–Sn": 2.84, "Ti–V": 2.84}, "neighbours": {"Ti1": "2 V at 2.84 Å, 2 Sn at 2.85 Å and 8 Ti (4 at 2.95, 2 at 2.96 and 2 at 3.02 Å) [anticuboctahedron]", "Ti2": "2 V at 2.84 Å, 2 Sn at 2.84 Å and 8 Ti (2 at 2.91, 4 at 2.99 and 2 at 3.07 Å) [anticuboctahedron]", "Ti3": "8 Ti at 2.75 to 3.02 Å, 2 V at 2.87 and 3.11 Å and 2 Sn at 2.96 Å [anticuboctahedron]", "Ti4": "8 Ti at 2.78 to 3.07 Å, 2 V at 2.93 Å and 2 Sn at 2.95 and 3.03 Å [anticuboctahedron]", "V": "12 Ti at 2.84 to 3.11 Å [anticuboctahedron]", "Sn": "12 Ti at 2.84 to 3.03 Å [anticuboctahedron]"}, "lowest_mixture_of_other_formulas": [{"formula": "Ti3Sn", "space_group": "Pm-3n", "share_of_atoms": 0.5, "formation_energy_eV_per_atom": -0.344, "structure_is_by_analogy": true}, {"formula": "Ti", "share_of_atoms": 0.312}, {"formula": "TiV2", "space_group": "I4/mmm", "share_of_atoms": 0.188, "formation_energy_eV_per_atom": -0.016, "structure_is_from": "Alexandria"}], "energy_above_that_mixture_meV_per_atom": 67}, "structure": {"cell": {"a": 4.721, "b": 5.673, "c": 10.525}, "sites": [["Ti", "2a", 0, 0, 0], ["Ti", "2b", 0.5, 0, 0.3633], ["Ti", "4d", 0, 0.2424, 0.2488], ["Ti", "4e", 0.5, 0.245, 0.1036], ["V", "2a", 0, 0, 0.5136], ["Sn", "2b", 0.5, 0, 0.8477]], "relaxed_in": "r²SCAN", "before_relaxation": {"source": "a calculated one from the Alexandria database", "space_group": "P-6m2", "cell": {"a": 5.831, "c": 4.694}, "sites": [["Ti", "3j", 0.5019, 0.4981, 0], ["Ti", "3k", 0.8365, 0.1635, 0.5], ["V", "1a", 0, 0, 0], ["Sn", "1d", "1/3", "2/3", 0.5]]}}, "notes_on_the_results": {"notes": ["The crystal's relaxation began in space group P-6m2 with 8 atoms in the primitive cell, and didn't keep that symmetry.", "The magnetic order is undecided, since the lowest states are too close to rank with confidence."]}, "run_times": {"relaxation_and_ground_state": ["The learned potential PET-OMat, first guess at the structure, which DFT may not use (8 atoms): 7 s on 4 vCPUs (AMD EPYC).", "r²SCAN single point, 2 runs (8 atoms, spin-polarised): 50 s (80 k-points) and 2.3 min (288 k-points, light settings) on 4 vCPUs (Intel Xeon).", "r²SCAN relaxation, 4 runs (spin-polarised): from 16 s (8 atoms, 392 k-points, 6 steps) to 13 min (32 atoms, 64 k-points, 9 steps) on 16 vCPUs, summing to 17 min.", "r²SCAN single point, 5 runs: from 19 s (8 atoms, 288 k-points, light settings) to 76 s (8 atoms, 891 k-points, spin-polarised) on 4 vCPUs (Intel Xeon), summing to 3.8 min.", "r²SCAN single point, 8 runs (spin-polarised): from 18 s (16 atoms, 144 k-points, light settings) to 2.4 min (32 atoms, 96 k-points, light settings) on 16 vCPUs, summing to 7.5 min.", "r²SCAN single point with band energies (8 atoms, 720 k-points, bands at 266 k-points, spin-polarised): 85 s on 16 vCPUs (Intel Xeon).", "r²SCAN single point with density of states (8 atoms, 150 k-points, 1,200-point k-mesh for the density of states, spin-polarised): 36 s on 16 vCPUs (Intel Xeon).", "r²SCAN+SOC single point with density of states (8 atoms, 150 k-points, 1,200-point k-mesh for the density of states): 53 s on 16 vCPUs (AMD EPYC).", "Together these used 7.8 vCPU-hours."]}}